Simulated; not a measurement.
{"formula": "KTlWF6", "space_group": "P-31c", "property": "refractive index and optical absorption", "method": {"name": "r²SCAN+U by independent particles, moved to HSE06's gap, without excitons, local fields, phonons or spin–orbit coupling", "program": "dft", "known_error": "We have no test on magnets, and in our tests on 54 other crystals with direct gaps over 1.2 eV, it missed the refractive index measured below the gap by 3% on average."}, "notes": ["In a magnet one shift for all transitions is crude, and those within an ion's own shell, which colour many such crystals, are missing. With Tl, spin–orbit coupling could lower the edge by anything from almost nothing to about 1.2 eV, and no value from this spectrum is corrected for that. If p, d or f levels of Tl and W form a band edge, spin–orbit coupling mixes them, which can brighten a weak or forbidden transition, though not one that parity forbids, and can shrink the spread between polarisations.", "Spin–orbit coupling, which is left out, may change the gap and this spectrum.", "The onsets share the error of HSE06's gap. In our one test on a magnet of a 4d or 5d metal HSE06's gap was about 2 eV wider than the measured one, and in 44 magnetic insulators of 3d metals it missed by 0.7 eV on average.", "Coordinates of k are in the reciprocal axes of the conventional cell.", "The remaining notes are on the crystal's structure and ground state.", "The gap in r²SCAN+U may be too narrow, but a U on Mo or W can also open a gap in a crystal that is really a metal.", "The magnetic orders were compared without spin–orbit coupling, which is strong on W, and can change which is lowest.", "r²SCAN+U can choose the wrong magnetic order, or give one to a crystal that really has none."], "caution": "Some of these results are doubtful; see the notes after them.", "structure": {"cell": {"a": 6.399, "c": 9.923}, "sites": [["K", "2c", "1/3", "2/3", 0.25], ["Tl", "2b", 0, 0, 0], ["W", "2d", "2/3", "1/3", 0.25], ["F", "12i", 0.0776, 0.4141, 0.6358]], "relaxed_in": "r²SCAN+U (U = 3 eV on W)", "starting_structure": "a calculated one from the Alexandria database"}, "values": {"refractive_index_at_long_wavelengths": 1.59, "electronic_permittivity": 2.54, "refractive_index_at_589_nm": 1.63, "refractive_index_at_589_nm_by_polarisation": {"across c": 1.63, "along c": 1.62}, "birefringence_at_long_wavelengths": 0.012, "birefringence_at_589_nm": 0.012, "abbe_number": null, "onset_of_direct_absorption_at_1_per_μm_eV": 3.22, "onset_above_band_gap_eV": 1.27, "onset_of_direct_absorption_at_10_per_μm_eV": 5.79, "direct_absorption_at_589_nm_per_μm": 0.19, "efficiency_of_an_ideal_solar_cell_0.5_μm_thick_by_direct_absorption_percent": 2.6}, "ground_state": {"method": "r²SCAN+U", "program": "dft", "energy_above_hull_meV_per_atom": 34, "magnetic_order": "ferromagnetic", "kind_of_order_is_decided_in_this_method": false}, "notes_on_the_results": {"notes": ["Every transition is moved down by 0.24 eV, which makes the least direct gap 2.02 eV, as in HSE06. The band gap in HSE06 is 1.95 eV, and without phonons nothing is absorbed between the two.", "The transition across r²SCAN+U's least direct gap, at a point near k = (0.63, −0.31, 0.22), is forbidden or nearly so: its Kane energy 2|p|²/m is under 0.01 eV. No transition at that point up to 3.0 eV higher has a mean Kane energy of 1 eV.", "Direct absorption that is under 1 per μm, but can still matter in a thick piece, begins at the least direct gap of 2.02 eV.", "Some polarisation reaches 1 per μm at 3.17 eV, and at 3.37 eV all of them do, a spread of 0.20 eV. By axis, it is first reached at 3.17 eV across c and 3.37 eV along c. In between, the strongest absorption falls back to 1.4 per μm, at 3.37 eV.", "Up to 9 eV, the mean ε₂, smoothed by 0.1 eV, has 5 peaks, of which the lowest in energy and the most prominent are 0.20 at 3.8 eV, 3.7 at 6.6 eV, 4.7 at 7.4 eV and 2.4 at 8.5 eV.", "Light of 589 nm lies above the direct gap, so the index there is the real part of a complex one, which we haven't tested and which can change fast with the wavelength. The mean index rises by 0.0204 from 656 to 486 nm, for an Abbe number of 30.7, which doesn't count, since the crystal absorbs at or near those wavelengths.", "Sunlight (AM1.5G) offers 15.8 mA/cm² above the band gap of 1.95 eV, of which a film 500 nm thick on a mirror, with no reflection at its front, absorbs 1.8 by direct transitions. With only the radiative loss of a perfect absorber with that gap, a film's efficiency would be 2.6%.", "The remaining notes are on the crystal's structure and ground state.", "The lowest calculated mixture of competing phases rests on the fitted energy of W, with which that metal's compounds are usually off by 0.1 eV for each of its atoms, and seldom by over 0.3. Alloys and other metal-rich compounds of W are left out in r²SCAN+U, and one of them might lower the mixture.", "The magnetic order is undecided, since the lowest states are too close to rank with confidence.", "The gap depends on the order: in r²SCAN+U and on the same k-points, another state, with opposed spins and no net moment, has a gap that is 0.14 eV wider."]}, "run_times": {"this_property": ["HSE06 single point with band energies, 2 runs (18 atoms, 24 k-points, bands at 2 k-points, spin-polarised): 29 to 76 s each on 16 vCPUs.", "PBEsol+U single point, 2 runs (18 atoms, 12 k-points, spin-polarised): 10 to 11 s each on 4 vCPUs (Intel Xeon).", "PBEsol+U search for the lowest filling of the orbitals (18 atoms, 12 k-points, spin-polarised, light settings): 2.1 min on 4 vCPUs (Intel Xeon).", "r²SCAN+U single point with independent-particle optics (18 atoms, 144 k-points, 159 bands, k·p interpolation between the k-points, spin-polarised): 24 s on 16 vCPUs (AMD EPYC).", "r²SCAN+U single point with independent-particle optics (18 atoms, 144 k-points, 1 k-point for the optics, 39 empty bands, spin-polarised): 30 s on 16 vCPUs (Intel Xeon).", "Together these used 52 vCPU-minutes."]}}